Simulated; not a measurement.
{"material": "ZrO2 with La on 6.25% of the cation sites and compensating vacancies on 1.56% of the O sites, as a (111) film at +2% biaxial strain", "wanted": "its permittivity, stiffness and piezoelectric constants", "series": ["Fluorite oxides with 2 La on cation sites and 1 anion vacancy, in a cell of 32 formula units, as a (111) film at +2% strain: the host changes", "ZrO2 with 2 X on cation sites and 1 anion vacancy, in a cell of 32 formula units, as a (111) film at +2% strain: the element X changes", "ZrO2 with 2 La on cation sites and 1 anion vacancy, in a cell of 32 formula units, as a (111) film: the strain changes", "ZrO2 with 2n La on cation sites and n anion vacancies, in a cell of 32 formula units, as a (111) film at +2% strain: the number n changes"], "method": "Plane-wave PAW DFT in our DFT code, at 0 K, in a neutral periodic cell of 32 formula units, Zr30La2O63, with a smooth cutoff centred at 570 eV (510 in HSE06). Structures were searched with the learned potential PET-MAD, and relaxed on the forces of r²SCAN+rVV10. The cations are in one fixed quasi-random arrangement. Vacancies and guest anions are on the lowest sites that a search of each stress-free phase found. The search for the tetragonal phase leans against forms in which Hf and Zr lose their eighth bond, so such a form can lie lower. The film is a bulk cell with no surfaces, whose plane is held at this strain from the same composition's stress-free polar phase (positive is tensile). It can stretch and shear out of that plane. The other phases are clamped to that plane, each in the lowest of the orientations that fit it best. One that wasn't found may last in an orientation that fits less well. Values in r²SCAN, PBEsol and LDA are each relaxed again in that functional, on its own lattice. Gaps are between the last filled and the first empty level on four k-points that include Γ, after a search for lower electronic states, and HSE06's are on the r²SCAN+rVV10 structures. Optical permittivities and Born charges are by perturbation theory, on k-points that our DFT code refines. The ions' harmonic response, the stiffness and the Berry phases are by finite differences on the k-point (¼, ¼, ¼).", "definitions": "Permittivities are relative and at fixed strain, stiffnesses are at fixed field, and piezoelectric constants are the proper ones. All are those of one domain, with no part from moving walls, hopping defects or a change of phase. Axes 1, 2 and 3 are x, y and z, which lie along or near each cell's a, b and c. In the polar phase a is the long axis, and c points along the polarisation as counted from the fluorite structure. The tetragonal phase has a cell like the fluorite's, and its fourfold axis is that of its largest shift, which is usually a. d33f is along the normal of the film, with the plane across it clamped. A mean is a third of the trace. Stiffnesses are the slopes of the stress in the strained state, and C13 is that of σ3. The effective polar frequency is that at which one vibration with all the Born charges' strength would give the ions' part of the permittivity. The shifts are means along axis 3, for a field or a strain along it, and linearity is tested only there. Coordinations are Hoppe's effective ones.", "known_errors": ["Mean errors of r²SCAN+rVV10 against measurements at room temperature, with marks that were set beforehand: monoclinic and polar fluorites' static permittivity, 17% on 4 values (mark 25%); bulk yttria-stabilised zirconia's static permittivity, 21% on 4 values (mark 20%) and 44% on 1 change with doping, which misses; doped tetragonal and cubic films' static permittivity, 41% on 6 values (mark 25%), which misses; yttria-stabilised zirconia's optical permittivity, 9% on 1 value (mark 10%).", "For HfO2 and its alloys alone, the sizes were off by these amounts: static permittivity −31 to +145% (8 values).", "For ZrO2 and its alloys alone, the sizes were off by these amounts: static permittivity −11 to +27% (6 values); optical permittivity +9% (1 value).", "Laboratories differ by up to about half on these permittivities. Stiffnesses, piezoelectric constants, strained films and uncompensated vacancies weren't checked against measurements.", "Against denser k-meshes, in one or two doped cells, the semilocal permittivities, stiffnesses and e33 moved by 0.2% at most, and the shears' e by under 2%, but the one k-point splits tetragonal HfO2's two equal principal values by up to 6%.", "In 16 polar cells VASP, along our DFT code's patterns of shifts, differed on average by 2.9% in the ions' part of ε33, 3.7% in e33 and 0.6% in C33.", "In 3 doped hafnias, the standard deviation between two or three quasi-random arrangements was 0 to 2% in the monoclinic phase's mean static permittivity, 1 to 5% in the polar one's, 18 to 39% in the tetragonal one's and 7 to 43% in e33.", "In 5 doped zirconias, the standard deviation between two or three quasi-random arrangements was 0 to 1% in the monoclinic phase's mean static permittivity, 1 to 10% in the polar one's, 2 to 7% in the tetragonal one's and 3 to 32% in e33."], "doubts": ["Some of these results are doubtful; see the notes after them."], "phases": {"polar orthorhombic (Pca2₁)": {"mean_static_permittivity": {"r²SCAN+rVV10": 30.8, "r²SCAN": 32.2, "PBEsol": 32.3, "LDA": 29.6}, "static_permittivity_normal_to_the_film": {"r²SCAN+rVV10": 29.6, "r²SCAN": 31.0, "PBEsol": 31.3, "LDA": 29.1}, "static_permittivity_11_22_33": {"r²SCAN+rVV10": [23.7, 30.9, 37.8], "r²SCAN": [24.0, 32.9, 39.6], "PBEsol": [25.0, 33.3, 38.4], "LDA": [23.6, 30.3, 34.8]}, "mean_optical_permittivity": {"r²SCAN+rVV10": 5.0, "r²SCAN": 4.96, "PBEsol": 5.45, "LDA": 5.44}, "e33_C_per_m2": {"r²SCAN+rVV10": -1.74, "r²SCAN": -1.83, "PBEsol": -1.69, "LDA": -1.7}, "e31_C_per_m2": {"r²SCAN+rVV10": -2.95, "r²SCAN": -3.54, "PBEsol": -2.65, "LDA": -1.79}, "e32_C_per_m2": {"r²SCAN+rVV10": -2.6, "r²SCAN": -2.73, "PBEsol": -2.36, "LDA": -2.04}, "e15_C_per_m2": {"r²SCAN+rVV10": -0.4, "r²SCAN": -0.52, "PBEsol": -0.41, "LDA": -0.24}, "e24_C_per_m2": {"r²SCAN+rVV10": 0.71, "r²SCAN": 0.69, "PBEsol": 0.77, "LDA": 0.79}, "d33f_pm_per_V": {"r²SCAN+rVV10": -1.47, "r²SCAN": -1.03, "PBEsol": -0.4, "LDA": -0.08}, "C11_C22_C33_GPa": {"r²SCAN+rVV10": [264, 332, 340], "r²SCAN": [222, 326, 337], "PBEsol": [260, 326, 330], "LDA": [313, 349, 348]}, "C23_C13_C12_GPa": {"r²SCAN+rVV10": [106, 74, 89], "r²SCAN": [101, 57, 71], "PBEsol": [105, 75, 92], "LDA": [116, 98, 118]}, "C44_C55_C66_GPa": {"r²SCAN+rVV10": [73, 55, 86], "r²SCAN": [71, 43, 77], "PBEsol": [68, 50, 80], "LDA": [74, 63, 91]}, "gap_eV": {"r²SCAN+rVV10": 3.88, "r²SCAN": 3.91, "PBEsol": 3.43, "LDA": 3.41, "HSE06": 4.95}, "lattice_constants_A": {"r²SCAN+rVV10": [5.343, 5.129, 5.16], "r²SCAN": [5.361, 5.142, 5.173], "PBEsol": [5.324, 5.119, 5.147], "LDA": [5.276, 5.082, 5.108]}, "what_explains_them_in_r²SCAN+rVV10": {"angles_deg": [91.5, 91.5, 91.4], "volume_per_cation_site_A3": 35.32, "density_g_per_cm3": 5.911, "by_element": {"La": {"coordination": 6.6, "bond_A": 2.412, "bader_charge_e": 2.15, "mean_born_charge_e": 4.29, "shift_against_O_pm_per_MV_per_cm": 1.7, "shift_against_O_pm_per_percent_of_strain": -2.31}, "Zr": {"coordination": 6.5, "bond_A": 2.151, "bader_charge_e": 2.68, "mean_born_charge_e": 5.35, "shift_against_O_pm_per_MV_per_cm": 1.45, "shift_against_O_pm_per_percent_of_strain": -1.21}, "O": {"coordination": 3.3, "bond_A": 2.157, "bader_charge_e": -1.35, "mean_born_charge_e": -2.68}}, "mean_stress_in_the_plane_GPa": 5.6, "anions'_mean_polar_shift_A": 0.249, "vacancies'_and_guest_anions'_sites": [{"what": "anion vacancy", "bonded_sites": ["La", "Zr", "Zr"], "nearest_dopant_A": 2.1}], "effective_polar_frequency_per_cm": 262, "ions'_part_of_the_permittivity_33": {"linear": 32.8, "between fields of ±1 MV/cm": 33.2}, "with_the_ions_clamped": {"e33_C_per_m2": 0.58, "C33_GPa": 394}, "ions'_part_of_e33_C_per_m2": {"linear": -2.32, "between strains of ±0.5%": -2.32}}}, "tetragonal (P4₂/nmc)": {"orientation": "It has its fourfold axis at about 55° to the film's normal.", "mean_static_permittivity": {"r²SCAN+rVV10": 38.0, "r²SCAN": 39.9, "PBEsol": 39.5, "LDA": 35.7}, "static_permittivity_normal_to_the_film": {"r²SCAN+rVV10": 29.0, "r²SCAN": 29.4, "PBEsol": 29.9, "LDA": 27.9}, "static_permittivity's_principal_values": {"r²SCAN+rVV10": [21.0, 34.4, 58.7], "r²SCAN": [20.8, 34.8, 64.1], "PBEsol": [22.4, 34.5, 61.5], "LDA": [22.6, 32.6, 51.8]}, "mean_optical_permittivity": {"r²SCAN+rVV10": 5.0, "r²SCAN": 4.97, "PBEsol": 5.45, "LDA": 5.46}, "gap_eV": {"r²SCAN+rVV10": 4.35, "r²SCAN": 4.38, "PBEsol": 3.87, "LDA": 3.83, "HSE06": 5.47}, "lattice_constants_A": {"r²SCAN+rVV10": [5.264, 5.166, 5.145], "r²SCAN": [5.284, 5.179, 5.156], "PBEsol": [5.241, 5.155, 5.131], "LDA": [5.19, 5.116, 5.095]}, "share_of_Hf_and_Zr_with_eight_bonds_of_those_that_vacancies_allow": {"r²SCAN+rVV10": 0.42, "r²SCAN": 0.3, "PBEsol": 0.38, "LDA": 0.42}, "what_explains_them_in_r²SCAN+rVV10": {"angles_deg": [91.2, 92.6, 91.8], "volume_per_cation_site_A3": 34.92, "density_g_per_cm3": 5.978, "by_element": {"La": {"coordination": 7.5, "bond_A": 2.442, "bader_charge_e": 2.15, "mean_born_charge_e": 4.25, "shift_against_O_pm_per_MV_per_cm": 0.97}, "Zr": {"coordination": 6.4, "bond_A": 2.15, "bader_charge_e": 2.69, "mean_born_charge_e": 5.37, "shift_against_O_pm_per_MV_per_cm": 1.93}, "O": {"coordination": 3.3, "bond_A": 2.16, "bader_charge_e": -1.35, "mean_born_charge_e": -2.69}}, "mean_stress_in_the_plane_GPa": 3.6, "anions'_mean_tetragonal_shift_along_a_b_c_A": [0.25, 0.05, 0.02], "vacancies'_and_guest_anions'_sites": [{"what": "anion vacancy", "bonded_sites": ["La", "Zr", "Zr", "Zr"], "nearest_dopant_A": 2.1}], "effective_polar_frequency_per_cm": 232, "ions'_part_of_the_permittivity_33": {"linear": 44.4, "between fields of ±1 MV/cm": 45.1}}}, "monoclinic (P2₁/c)": {"orientation": "It has its long axis (when stress-free) at about 55° to the film's normal, its twofold axis at about 55° to the film's normal and the normal within its obtuse angle.", "mean_static_permittivity": {"r²SCAN+rVV10": 22.1, "r²SCAN": 22.5, "PBEsol": 22.9, "LDA": 21.5}, "static_permittivity_normal_to_the_film": {"r²SCAN+rVV10": 22.6, "r²SCAN": 23.0, "PBEsol": 23.3, "LDA": 21.8}, "static_permittivity's_principal_values": {"r²SCAN+rVV10": [19.2, 22.8, 24.2], "r²SCAN": [19.2, 23.5, 24.9], "PBEsol": [19.5, 23.9, 25.3], "LDA": [18.7, 22.2, 23.6]}, "mean_optical_permittivity": {"r²SCAN+rVV10": 4.99, "r²SCAN": 4.96, "PBEsol": 5.43, "LDA": 5.43}, "gap_eV": {"r²SCAN+rVV10": 3.97, "r²SCAN": 4.03, "PBEsol": 3.52, "LDA": 3.47, "HSE06": 5.03}, "lattice_constants_A": {"r²SCAN+rVV10": [5.169, 5.362, 5.015], "r²SCAN": [5.19, 5.372, 5.028], "PBEsol": [5.155, 5.354, 4.999], "LDA": [5.105, 5.318, 4.962]}, "what_explains_them_in_r²SCAN+rVV10": {"angles_deg": [90.4, 95.2, 90.7], "volume_per_cation_site_A3": 34.6, "density_g_per_cm3": 6.033, "by_element": {"La": {"coordination": 6.1, "bond_A": 2.376, "bader_charge_e": 2.13, "mean_born_charge_e": 4.34, "shift_against_O_pm_per_MV_per_cm": 0.79}, "Zr": {"coordination": 6.6, "bond_A": 2.14, "bader_charge_e": 2.67, "mean_born_charge_e": 5.29, "shift_against_O_pm_per_MV_per_cm": 0.65}, "O": {"coordination": 3.3, "bond_A": 2.143, "bader_charge_e": -1.34, "mean_born_charge_e": -2.66}}, "mean_stress_in_the_plane_GPa": -1.4, "vacancies'_and_guest_anions'_sites": [{"what": "anion vacancy", "bonded_sites": ["La", "Zr", "Zr"], "nearest_dopant_A": 2.1}], "effective_polar_frequency_per_cm": 324, "ions'_part_of_the_permittivity_33": {"linear": 18.1, "between fields of ±1 MV/cm": 18.1}}}}, "changes": {"from": "ZrO2 with La on 6.25% of the cation sites and compensating vacancies on 1.56% of the O sites, as a (111) film at 0% biaxial strain", "the polar phase's static permittivity normal to the film": {"r²SCAN+rVV10": 3.1, "r²SCAN": 3.6, "PBEsol": 3.5, "LDA": 3.0, "methods_agree_on_the_sign": "yes"}, "the polar phase's e33, in C/m²": {"r²SCAN+rVV10": -0.12, "r²SCAN": -0.4, "PBEsol": -0.17, "LDA": 0.07, "methods_agree_on_the_sign": "no"}, "the polar phase's d33 with its plane clamped, in pm/V": {"r²SCAN+rVV10": 2.15, "r²SCAN": 2.85, "PBEsol": 2.78, "LDA": 2.51, "methods_agree_on_the_sign": "yes"}, "the tetragonal phase's static permittivity normal to the film, with its fourfold axis at about 55° to the film's normal": {"r²SCAN+rVV10": -20.0, "r²SCAN": -19.3, "PBEsol": -17.3, "LDA": -21.4, "methods_agree_on_the_sign": "yes"}, "the monoclinic phase's static permittivity normal to the film, with its long axis (when stress-free) at about 55° to the film's normal, its twofold axis at about 55° to the film's normal and the normal within its obtuse angle": {"r²SCAN": -1.8, "PBEsol": -1.5, "LDA": -1.4, "methods_agree_on_the_sign": "yes", "note": "In at least one method the other case's monoclinic cell is far from its pure phase."}}, "r²SCAN+rVV10_structure_of_the_polar_phase": {"cell_A": [[10.684, -0.121, -0.144], [-0.129, 10.256, -0.144], [-0.129, -0.121, 10.319]], "fractional_positions": {"La": "0.9923 0.9971 0.9942; 0.7551 0.5068 0.7519", "Zr": "0.9855 0.9904 0.5015; 0.0202 0.7507 0.7411; 0.0192 0.7556 0.2462; 0.9878 0.4881 0.0002; 0.9845 0.4894 0.4985; 0.0126 0.2608 0.7487; 0.0136 0.2620 0.2527; 0.7627 0.9883 0.7420; 0.7664 0.9978 0.2565; 0.7380 0.7674 0.0170; 0.7378 0.7602 0.4947; 0.7659 0.4924 0.2507; 0.7343 0.2563 0.0021; 0.7359 0.2544 0.4999; 0.4857 0.9887 0.9983; 0.4839 0.9919 0.4969; 0.4924 0.7587 0.7360; 0.5124 0.7558 0.2460; 0.4869 0.4868 0.0062; 0.4888 0.4872 0.5055; 0.5117 0.2493 0.7483; 0.5151 0.2568 0.2491; 0.2600 0.9945 0.7526; 0.2667 0.9971 0.2496; 0.2398 0.7534 0.0010; 0.2355 0.7598 0.4972; 0.2706 0.4895 0.7522; 0.2693 0.4943 0.2555; 0.2348 0.2625 0.0065; 0.2349 0.2562 0.5027", "O": "0.8447 0.8404 0.8646; 0.8881 0.8552 0.6229; 0.8618 0.8619 0.3770; 0.8775 0.8497 0.1347; 0.9504 0.5913 0.8221; 0.8313 0.6002 0.5531; 0.9358 0.5911 0.3126; 0.8113 0.5882 0.0474; 0.8701 0.3429 0.8805; 0.8878 0.3563 0.6207; 0.8596 0.3603 0.3748; 0.8870 0.3662 0.1298; 0.9249 0.0903 0.7944; 0.8117 0.0842 0.5613; 0.9341 0.0967 0.3272; 0.8113 0.1034 0.0896; 0.6047 0.8553 0.8758; 0.6284 0.8853 0.6223; 0.6095 0.8894 0.3749; 0.6348 0.9000 0.1270; 0.5920 0.6410 0.6025; 0.6841 0.6595 0.3199; 0.5750 0.6550 0.0776; 0.6053 0.3767 0.8812; 0.6288 0.3767 0.6182; 0.6139 0.3951 0.3735; 0.6363 0.3914 0.1262; 0.6758 0.1394 0.8333; 0.5724 0.1470 0.5812; 0.6772 0.1575 0.3267; 0.5635 0.1572 0.0772; 0.3586 0.8593 0.8710; 0.3806 0.8660 0.6192; 0.3594 0.8612 0.3704; 0.3923 0.8600 0.1210; 0.4564 0.5918 0.8328; 0.3372 0.6077 0.5897; 0.4362 0.5996 0.3380; 0.3280 0.5971 0.0836; 0.3605 0.3603 0.8781; 0.3877 0.3604 0.6281; 0.3631 0.3623 0.3801; 0.3859 0.3594 0.1301; 0.4287 0.0908 0.8279; 0.3204 0.0999 0.5817; 0.4321 0.0977 0.3299; 0.3179 0.0924 0.0754; 0.1212 0.8756 0.8631; 0.1368 0.8935 0.6188; 0.1110 0.8908 0.3750; 0.1480 0.8817 0.1303; 0.1958 0.6491 0.8259; 0.0804 0.6531 0.5718; 0.1839 0.6554 0.3258; 0.0697 0.6591 0.0703; 0.1163 0.3891 0.8784; 0.1395 0.3934 0.6279; 0.1139 0.3927 0.3781; 0.1397 0.4068 0.1276; 0.1722 0.1484 0.8367; 0.0702 0.1587 0.5742; 0.1831 0.1566 0.3287; 0.0775 0.1788 0.0881"}}, "notes_on_the_results": {"doubts": ["In every method the tetragonal cell has distorted with the cell's own period, and only 30 to 42% of the Hf and Zr that could have eight bonds keep them. That can halve its permittivity."]}, "run_times": ["one phase's search with PET-MAD, and its r²SCAN+rVV10 relaxations in our DFT code, 6 runs (95 atoms): 707 to 3,604 s each on 4 vCPUs (AMD EPYC).", "one phase's r²SCAN+rVV10 relaxations in our DFT code as a clamped film, with starts and steps from PET-MAD, 3 runs (95 atoms): 150 to 363 s each on 8 vCPUs (AMD EPYC).", "r²SCAN+rVV10 relaxations and responses to fields and strains, for 3 phases, in our DFT code (95 atoms): 2,697 s on 16 vCPUs (AMD EPYC).", "the phases relaxed again in r²SCAN, in our DFT code, with steps from PET-MAD (95 atoms): 237 s on 8 vCPUs (Intel Xeon).", "r²SCAN relaxations and responses to fields and strains, for 3 phases, in our DFT code (95 atoms): 1,764 s on 16 vCPUs (Intel Xeon 6975P-C).", "the phases relaxed again in PBEsol, in our DFT code, with steps from PET-MAD (95 atoms): 264 s on 8 vCPUs (Intel Xeon).", "PBEsol relaxations and responses to fields and strains, for 3 phases, in our DFT code (95 atoms): 834 s on 16 vCPUs (AMD EPYC).", "the phases relaxed again in LDA, in our DFT code, with steps from PET-MAD (95 atoms): 287 s on 8 vCPUs (Intel Xeon).", "LDA relaxations and responses to fields and strains, for 3 phases, in our DFT code (95 atoms): 1,398 s on 16 vCPUs (Intel Xeon).", "HSE06 single points in our DFT code, with a search for lower electronic states (95 atoms): 475 s on 16 vCPUs (AMD EPYC)."]}